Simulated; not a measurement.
{"step": "Ru(acac)2(CO)2* → Ru(CH3C(O)CHC(CH2)O)(acac)(CO)2* + H*", "covered_by": "CO*, 9 in the cell, or 5.7 a nm²", "abbreviations": {"acac": "acetylacetonate, C5H7O2"}, "face": "Ru(0001)", "about": "Part of a network of reactions for the thermal atomic layer deposition of Ru on itself. The slab was cut from the crystal at rev-vdW-DF2's lattice (a = 2.711, c = 4.276 Å), and is 6.4 Å thick, with its lowest 50% of atoms held. In rev-vdW-DF2's tests of this slab with Cl, CO and an adatom, a finer k-mesh than the energies' moved an energy of adsorption by up to 0.01 eV (0.5%), a wider cell (where the site was the same) by 0.01 eV (0.6%), and more held layers by 0.07 eV (3.3%), where the percentages are of those energies' mean size.", "method": "Plane-wave PAW DFT in our DFT code. rev-vdW-DF2 made the structures and vibrations, from starts that learned potentials proposed, and r²SCAN+rVV10, optB88-vdW and RPBE are single points on those structures. optB88-vdW is close kin to rev-vdW-DF2, so their agreement shows little. RPBE has no dispersion, so it binds large fragments too weakly, to the slab and to each other. A star marks what is adsorbed. Energies are electronic, with no zero-point energy unless they say so. PET-MAD ran with D3 dispersion. The slab is Ru100, with its lowest 50 atoms held, in a cell of 1.59 nm² by 27.5 Å, with a dipole correction. Its k-mesh is 2×2 shifted for structures and 3×3 shifted for energies, which are extrapolated from a Gaussian smearing of 0.2 eV. Each energy had a search for lower electronic states. rev-vdW-DF2's also tested for a magnet, and the other methods have spin only where it found one. In a bond or a structure the slab's atoms are marked (s) and the layer's (l), and z is from the slab's highest atom under the layer alone. Atoms count as bonded within 1.22 times the sum of their covalent radii plus 0.1 Å, and hollows of different stacking aren't told apart. Wavenumbers are with the slab held still, so by the reduced mass the stretch of a bond to one of its atoms is too low, by up to about half where that atom is much the lighter. The layer is held still too, so the stretch of a heavy atom's bond to one of its light atoms can be several times too low. The layer's copies are spectators, and whatever the equation names is added to them. Every structure has that same count, which stay whole on the slab but are arranged anew, and its energy is taken against the layer alone, as its own search arranged it, which needn't be the lowest way. What is added can squeeze the spectators into the rest of a small cell, which can cost more than on a wide face at this coverage. Only a metal atom that is added, bare or in a complex, may bond to spectators, and not if one of its ligands is their like. Any other bond to one counts as another species, and so as another step. Whether such a layer would form, or last at a process's temperature, isn't tested here. Each reactant and product is at its lowest found, in a cell of its own with the whole layer. But Ru(acac)2(CO)2* was sought by landing the free molecule, so a lower form may lie behind a barrier. A path may pass through such a form, and the values still count from the given one.", "the_layer_alone_in_rev-vdW-DF2": {"copies_by_their_bonds": {"C to 1 Ru": 8, "C to 3 Ru": 1}}, "search": "The learned potential PET-MAD began 18 scans and 40 guesses with the bonds half made, tried tops in 64 further arrangements of the spectators, and refined the lowest. DFT tried 3 of its lowest paths, and a lower one may exist. Moves between sites, of the spectators too, are taken to be faster than the step.", "known_errors": ["Against 15 barriers of small molecules on Ru, Rh, Ir and NiAl, derived from measurements (three are those of functionals that match molecular beams, one of them RPBE), the mean absolute error was 0.41 eV (46% of the mean size) in rev-vdW-DF2, 0.50 (55%) in r²SCAN+rVV10, 0.35 (39%) in optB88-vdW and 0.16 (18%) in RPBE. On average rev-vdW-DF2 put the 7 from the gas 0.56 eV (77%) too low, the 5 splittings on the surface 0.29 eV (31%) too low and the 3 recombinations 0.28 eV (22%) too high. In rev-vdW-DF2, 29 differences between them of over 0.2 eV (0.87 on average) were 58% off, and 86% had the right sign. So rev-vdW-DF2 missed our pass mark (0.2 eV and 25%, with differences under 50% off and 85% right in sign). RPBE met it. Trends between faces are barely tested. No measured case had a halogen, a precursor or a large ligand, or was on Mo or a silicide.", "In all 26 whole reactions that were checked against tabulated enthalpies (of metal halides, carbonyls and RuO₄), all four methods put the way from the gaseous precursor to the film too far uphill, by a mean 1.6 to 1.9 eV a molecule (47% to 57% of the mean size). Their spread doesn't show this error, and how it's shared among the steps is unknown.", "That check is of clean faces. Among spectators only two values were checked, water's binding among O on Ru and CO's barrier to burning among O on Rh (with 0.44 of a layer, against the measured 0.5), and the mean absolute error was 0.18 eV (20% of the mean size) in rev-vdW-DF2, 0.33 (37%) in r²SCAN+rVV10, 0.18 (21%) in optB88-vdW and 0.27 (30%) in RPBE. These are too few for a pass.", "A lower arrangement may exist. A fragment that is no step's reactant has seldom had such a start.", "Of 161 random states and tops on covered faces, a search twice as long from another seed found one lower by over 0.1 eV for 29 (18%), by 1.12 eV at most, and only a higher one for 25. It found one for 1 of the 2 that had none.", "In 14 random cases with no spin in the narrower cells, VASP's r²SCAN+rVV10 gave the saddles' heights over their two ends within 0.008 eV of this program's on average (1.0% of their mean size), and 0.04 eV at worst."], "outcome": "The top is a saddle that was converged on DFT's forces, with a negative curvature along its mode. DFT relaxations from its two sides gave the structures before and after it. Those could stop at 0.05 eV/Å, so either may be a shelf and no true minimum.", "top_above_the_reactants_eV": {"clean": {"rev-vdW-DF2": 0.04, "r²SCAN+rVV10": 0.05, "optB88-vdW": 0.07, "RPBE": 0.06}}, "top_above_the_free_molecule_eV": {"covered": {"rev-vdW-DF2": -2.94, "r²SCAN+rVV10": -3.57, "optB88-vdW": -2.65, "RPBE": 2.07, "range": "5.64 eV, 201% of their mean size (0.92 eV without RPBE)", "signs": "differ, but only by RPBE's"}, "clean": {"rev-vdW-DF2": -2.84, "r²SCAN+rVV10": -3.65, "optB88-vdW": -2.69, "RPBE": 0.58}}, "rise_of_the_top_from_the_clean_face_eV": {"rev-vdW-DF2": -0.1, "r²SCAN+rVV10": 0.08, "optB88-vdW": 0.05, "RPBE": 1.49, "range": "1.59 eV, 370% of their mean size (0.18 eV without RPBE)", "signs": "differ"}, "rates": {"about": "By transition-state theory, at kT/h over the highest in free energy of the top and the two sides, with no tunnelling, diffusion or count of equivalent paths. Where two fragments meet, a constant is per site, and is to be multiplied by both coverages. The adsorbate's atoms vibrate harmonically on a rigid slab, with imaginary modes and those under 50 cm⁻¹ raised to that, which understates the entropy of what is loosely bound. They leave out the layer's own vibrations and the entropy of its arrangements. The products apart have no energy here, so no rise to them is counted.", "°C": [200, 300, 400], "forward": "In every method its free energy only falls, so it's at the theory's ceiling of kT/h, about 1e13 per s.", "from_the_gas": {"about": "Of an ideal gas that is trapped at every collision, and then either leaves or takes this step, on 15 sites a nm². It assumes a free way to where the path begins, which may be a ready hole in the layer, so the real chance may be orders of magnitude lower.", "collisions_per_site_and_s_at_10_Pa": [4300.0, 3900.0, 3600.0], "log10_chance_per_collision_if_the_way_in_is_free": {"rev-vdW-DF2": [0.0, 0.0, 0.0], "r²SCAN+rVV10": [0.0, 0.0, 0.0], "optB88-vdW": [0.0, 0.0, 0.0], "RPBE": [-30.4, -26.6, -23.9], "range": [30.4, 26.6, 23.9], "range_without_RPBE": [0.0, 0.0, 0.0]}}}, "in_rev-vdW-DF2": {"apart": {"Ru(acac)2(CO)2*": "Ru to 1 Ru; H to 1 Ru (×2); O to 1 Ru (×3); C to 1 Ru (×2)"}, "along_the_path": {"before": {"eV_against_the_top_on_the_structures_mesh": -0.1, "parting_C11–H12_Å": 1.17, "bonded": "Ru to 1 Ru; H to 1 Ru (×2); O to 1 Ru (×3); C to 1 Ru (×2)"}, "top": {"eV_against_the_top_on_the_structures_mesh": 0.0, "parting_C11–H12_Å": 1.45, "bonded": "Ru to 1 Ru; H to 1 Ru (×2); O to 1 Ru (×3); C to 1 Ru (×4)"}, "after": {"eV_against_the_top_on_the_structures_mesh": -0.52, "parting_C11–H12_Å": 2.3, "bonded": "Ru to 1 Ru; H to 1 Ru; O to 1 Ru (×3); C to 1 Ru (×3); H to 3 Ru"}}, "at_the_top": {"bonds_to_the_slab_Å": {"Ru1–Ru(s)": [2.92], "H5–Ru(s)": [2.01], "O7–Ru(s)": [2.08], "C8–Ru(s)": [2.2], "C10–Ru(s)": [2.53], "C11–Ru(s)": [2.32], "H12–Ru(s)": [1.7], "O15–Ru(s)": [2.09], "C32–Ru(s)": [1.94], "O33–Ru(s)": [2.29]}, "own_bonds_Å": {"C2–H5": 1.14, "C2–C6": 1.5, "Ru1–O7": 2.14, "C6–O7": 1.35, "C6–C8": 1.43, "C8–C10": 1.45, "C10–C11": 1.46, "Ru1–O15": 2.17, "C10–O15": 1.35, "C16–C20": 1.5, "Ru1–O21": 2.05, "C20–O21": 1.29, "C20–C22": 1.39, "C22–C24": 1.41, "C24–C25": 1.5, "Ru1–O29": 2.04, "C24–O29": 1.28, "Ru1–C30": 1.84, "C30–O31": 1.15, "Ru1–C32": 2.09, "C32–O33": 1.22}, "bader_charge_e": -0.58, "bader_charges_e": {"Ru1": 1.25, "C2": -0.02, "C6": 0.55, "O7": -1.05, "C8": -0.11, "C10": 0.54, "C11": -0.11, "O15": -1.07, "C16": 0.02, "C20": 0.71, "O21": -1.08, "C22": -0.04, "C24": 0.75, "C25": 0.02, "O29": -1.04, "C30": 0.99, "O31": -1.08, "C32": 0.58, "O33": -1.08}, "work_function_eV": {"the_layer_alone": 6.2, "with_it": 4.91}, "wavenumbers_cm-1": "812i 35 50 68 70 83 90 99 108 111 114 120 148 163 179 192 206 214 221 249 254 260 270 276 286 302 310 340 369 372 398 410 431 441 446 450 503 513 538 547 555 569 601 602 625 650 670 676 777 818 874 884 891 934 942 955 979 1001 1012 1016 1023 1074 1107 1124 1184 1224 1258 1261 1287 1316 1343 1350 1369 1385 1397 1413 1419 1426 1432 1443 1461 1513 1532 1544 1752 2011 2457 2941 2948 2961 2979 3004 3024 3049 3056 3057 3059 3060 3122", "to_the_nearest_spectators_Å": ["H9–O(l) 2.22", "H27–O(l) 2.46", "H5–C(l) 2.98"], "structure_Å": "Ru1 0.00 0.00 2.79; C2 4.20 0.40 2.54; H3 3.93 1.04 3.40; H4 5.01 -0.29 2.81; H5 4.61 1.20 1.84; C6 2.97 -0.30 2.06; O7 1.89 0.51 1.94; C8 2.92 -1.73 2.09; H9 3.79 -2.22 2.54; C10 1.71 -2.53 2.01; C11 1.74 -3.95 2.33; H12 1.68 -5.06 1.40; H13 0.83 -4.27 2.84; H14 2.66 -4.27 2.84; O15 0.50 -1.93 1.93; C16 2.28 -1.71 6.07; H17 2.74 -0.79 6.45; H18 3.03 -2.21 5.43; H19 2.03 -2.37 6.91; C20 1.06 -1.37 5.25; O21 1.32 -0.60 4.24; C22 -0.19 -1.86 5.58; H23 -0.26 -2.50 6.46; C24 -1.39 -1.57 4.91; C25 -2.69 -2.15 5.41; H26 -3.48 -1.39 5.34; H27 -2.98 -2.98 4.75; H28 -2.60 -2.52 6.43; O29 -1.52 -0.85 3.86; C30 -0.30 1.63 3.59; O31 -0.49 2.62 4.16; C32 -1.74 0.47 1.73; O33 -2.90 0.61 2.09; Ru(s) -0.80 0.60 0.04; Ru(s) 4.61 0.64 -0.10; Ru(s) 1.86 0.64 -0.14; Ru(s) 3.22 -1.70 -0.09; Ru(s) 1.87 -4.08 0.02; Ru(s) 0.48 -1.74 -0.15; Ru(s) -3.52 0.61 -0.12; O(l) 5.79 -3.20 2.53; O(l) -2.01 -3.38 2.52; C(l) 7.38 2.22 1.44"}}, "notes": ["In RPBE the reactant lies above the free molecule at this structure, so barriers and rates from that state mean little there."], "doubts": ["The barrier to getting through the layer from the gas has no estimate here, and may be what limits this step."], "run_times": ["a search for a fragment's layers with the learned potential PET-MAD (162 atoms): 6,387 s on 16 vCPUs (Intel Xeon).", "anneals by molecular dynamics, and relaxations with a learned potential, and not DFT (118 atoms): 121 s on one shared H100.", "relaxations with a learned potential, and not DFT (118 atoms): 3 s on one shared H100.", "rev-vdW-DF2 relaxation of a slab in our DFT code, 4 runs (118 atoms): 277 to 931 s each on 16 vCPUs (AMD EPYC, Intel Xeon).", "rev-vdW-DF2 single point on a slab in our DFT code, with a search for lower electronic states, 3 runs (118 atoms): 133 to 1,641 s each on 16 vCPUs (AMD EPYC, Intel Xeon).", "a search for a fragment's poses with the learned potential PET-MAD (133 atoms): 1,183 s on 16 vCPUs (AMD EPYC).", "a search for a step's saddles with the learned potential PET-MAD, 2 runs (133 to 151 atoms): 870 to 1,446 s each on 16 vCPUs (AMD EPYC).", "a search for a fragment's poses among spectators with the learned potential PET-MAD (151 atoms): 674 s on 16 vCPUs (AMD EPYC).", "rev-vdW-DF2 search for a saddle and its ends in our DFT code, with the learned potential PET-MAD choosing the steps (151 atoms): 3,496 s on 16 vCPUs (Intel Xeon).", "r²SCAN+rVV10 single point on a slab in our DFT code, with a search for lower electronic states, 2 runs (118 to 151 atoms): 658 to 755 s each on 16 vCPUs (Intel Xeon).", "optB88-vdW single point on a slab in our DFT code, with a search for lower electronic states, 2 runs (118 to 151 atoms): 137 to 309 s each on 16 vCPUs (AMD EPYC, Intel Xeon).", "RPBE single point on a slab in our DFT code, with a search for lower electronic states, 2 runs (118 to 151 atoms): 111 to 171 s each on 16 vCPUs (AMD EPYC, Intel Xeon).", "a run of our DFT code that needed more memory (151 atoms): 381 s on 16 vCPUs (AMD EPYC).", "rev-vdW-DF2 single point on a slab in our DFT code, with a search for lower electronic states (151 atoms): 691 s on 32 vCPUs (Intel Xeon).", "rev-vdW-DF2 force constants of an adsorbate by finite differences in our DFT code, 6 runs (151 atoms): 1,215 to 3,444 s each on 16 vCPUs (AMD EPYC, Intel Xeon)."]}